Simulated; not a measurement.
{"subject": "Diffusion of one Ni adatom on bare monoclinic ZrO₂(-111)", "series": ["Adatoms on bare monoclinic ZrO₂(-111), in which the adatom changes", "Ni adatoms on bare faces of compounds and semiconductors, in which the substrate changes"], "substrate": "The cell has Zr₃₆O₇₂ and one adatom, in 11.97 × 12.18 Å at 114°, and is 24.3 Å high. The slab was cut from the bulk crystal, with 3 trilayers, of which the lowest is held. Its back is bare. Its lattice constants are r²SCAN+rVV10's. The clean slab was relaxed in each semilocal method, also from one random shake, which found nothing lower by over 0.02 eV.", "method": {"r²SCAN+rVV10": "Plane-wave PAW in the DFT code, with a cutoff of 570 eV (the middle of a smooth one), 2 × 2 k-points centred on Γ, Gaussian smearing of 0.01 eV extrapolated to zero, and a dipole correction. Spin is collinear, with a free moment. Each site and saddle is converged to 0.03 eV/Å on DFT's own forces, and each saddle's DFT curvature along its path is negative or nearly zero, unless a doubt says otherwise. Forces had an SCF tolerance of 1e-6 eV an atom, which is looser than the default. Each energy had the default, and the program's search for lower electronic states.", "rev-vdW-DF2": "Converged in the same way in the same cell, with a cutoff of 510 eV. r²SCAN+rVV10's points didn't give its barriers, so it had a search of its own, from those paths.", "PBEsol": "Converged in the same way in the same cell, with a cutoff of 510 eV. r²SCAN+rVV10's points didn't give its barriers, so it had a search of its own, from those paths.", "HSE06+D3(BJ)": "Single points on r²SCAN+rVV10's structures, at 510 eV, with the search for lower electronic states. D3 has its published weights, under which its coefficients can jump along a path, so the barriers are HSE06's without it. Only each route's highest saddle was repeated.", "search": "The learned potential PET-OMat-S v1.0.0 and then PET-MAD-S v1.6.0, corrected to this case's 146 r²SCAN+rVV10 points, proposed the structures. From 30 unlike places it found 17 sites and traced 38 paths between sites. Exchange with the surface's atoms isn't covered. Every energy here is DFT's, but which sites a saddle joins, and the stability of each point in other directions, rest on that corrected potential. Routes that stop at a minimum beneath the surface weren't sought.", "left_out": "The energies have no zero-point or thermal part, and no spin–orbit coupling. The cell is neutral, and the surface has no defects but those named."}, "known_errors": ["Against 87 measured barriers on flat faces, mostly of metals, r²SCAN+rVV10's median error is 26% (0.08 eV), more often too high than too low, which misses our mark of 20%. Between cases that share an adatom or a substrate and differ by over 0.1 eV, it has the right order in 169 of 186 pairs, with a mean error of 47% of the mean difference. The measurements have errors too, and those of different laboratories sometimes differ severalfold. Only 9 of them aren't on metals (Ge(001), Si(001), TiO2(110), graphene), and there the median error is 31% (0.09 eV), or 26% in PBEsol.", "Against 26 measured adsorption energies of metal atoms, nearly all on metals, r²SCAN+rVV10's median error is 26% (0.53 eV; always guessing the measured median gives 15%), and it binds too strongly in 21. That misses our mark of 10%.", "A harder search from other starts, begun on another potential, was made for 19 random cases of this sort (4 slower ones, on the less symmetric faces above all, had not ended, and may do worse). It changed 1 of 18 barriers by over 0.03 eV (+0.12 eV), and 3 more had a value in only one of the searches. Rearranged structures are only met by chance, and it met one over 0.1 eV below the usual search's lowest in 4 of those cases. In one its lowest site was 0.1 eV (3%) lower.", "Thicker or wider slabs of this sort weren't tried with an adatom."], "meanings": "An adsorption energy is from the clean slab and the free atom, and is negative where the atom binds. A barrier for hopping is the highest saddle on the lowest route that was found from the adatom's lowest site to a copy of it, less that site's energy. A structure counts as rearranged, and not as a site, if an atom of the slab has left its place, or if the adatom lies over 2 Å below where it would touch the slab from above (by covalent radii).", "doubts": ["Some of these results are doubtful; see the notes after them."], "energies_eV": {"barrier for hopping, in the easiest direction": {"r²SCAN+rVV10": 1.232, "rev-vdW-DF2": 1.1, "PBEsol": 1.449, "HSE06": 0.737}, "barrier for hopping, in any other direction": {"r²SCAN+rVV10": 1.373, "rev-vdW-DF2": 1.144, "PBEsol": 1.479, "HSE06": 1.212}, "adsorption energy": {"r²SCAN+rVV10": -2.769, "rev-vdW-DF2": -2.924, "PBEsol": -3.555, "HSE06+D3(BJ)": -2.019}}, "agreement_between_methods": ["The barrier for hopping spans 0.712 eV among these 4 methods, or 63% of their mean size.", "The adsorption energy spans 1.536 eV among these 4 methods, or 55% of their mean size.", "They agree on the sign of each energy that more than one of them gives."], "rates_per_second": {"about": "At 25, 100, 250 and 400 °C, for crossing one copy of that saddle from the site that its barrier counts from, by transition-state theory with no tunnelling or recrossing. Every method takes r²SCAN+rVV10's prefactors, which treat the adatom alone, on a held slab, as a quantum harmonic oscillator. The prefactors haven't been checked against measurements, and an error of 0.1 eV in a barrier changes a rate 49-fold at 25 °C and 5.6-fold at 400 °C.", "hopping, in the easiest direction": {"prefactor": "1.4e13, 1.4e13, 1.4e13, 1.3e13 (from vibrations of 4.8, 6.5 and 8.7 THz at the site, and 2.6 and 8.0 THz across the saddle)", "r²SCAN+rVV10": "2.1e-8, 3.2e-4, 1.8e1, 8.0e3", "rev-vdW-DF2": "3.6e-6, 1.9e-2, 3.4e2, 7.8e4", "PBEsol": "4.6e-12, 3.7e-7, 1.5e-1, 1.9e2", "HSE06": "5.0e0, 1.5e3, 1.1e6, 4.1e7", "fastest_over_slowest": "1.1e12, 4.1e9, 7.2e6, 2.1e5"}, "hopping, in any other direction": {"prefactor": "1.1e13, 1.1e13, 1.1e13, 1.0e13 (from vibrations of 4.8, 6.5 and 8.7 THz at the site, and 3.8 and 7.0 THz across the saddle)", "r²SCAN+rVV10": "6.9e-11, 3.1e-6, 6.3e-1, 5.5e2", "rev-vdW-DF2": "5.2e-7, 3.9e-3, 1.0e2, 2.9e4", "PBEsol": "1.1e-12, 1.2e-7, 6.0e-2, 8.9e1", "HSE06": "3.7e-8, 4.6e-4, 2.2e1, 8.8e3", "fastest_over_slowest": "4.6e5, 3.3e4, 1.7e3, 3.2e2"}}, "routes_in_r²SCAN+rVV10": {"barrier for hopping, in the easiest direction": "On the corrected potential the route has 9 moves, of 0.8, 0.3, 1.5, 1.7, 0.9, 0.9, 2.2, 1.9 and 0.8 Å, and advances by (-6.3, -3.7) Å.", "barrier for hopping, in any other direction": "On the corrected potential the route has 8 moves, of 1.7, 2.4, 1.7, 0.8, 1.4, 1.4, 0.3 and 0.8 Å, and advances by (5.7, -3.7) Å."}, "sites_and_saddles_in_r²SCAN+rVV10": {"lowest site": {"nearest_neighbours_A": "1 O at 1.88, 1 O at 1.93, 1 O at 2.09, 1 Zr at 2.33, 1 Zr at 2.63", "height_over_the_clean_slab's_outermost_atom_A": -0.08, "most_displaced_atom_of_the_slab": "O, by 0.86 Å", "adatom's_Bader_charge_e": 0.29, "adatom's_Hirshfeld_moment_muB": 0.0, "highest_filled_and_lowest_empty_level_at_the_sampled_k_points_from_the_vacuum_eV": {"r²SCAN+rVV10": [-4.84, -2.9], "HSE06+D3(BJ)": [-5.29, -2.53]}, "atoms_around_the_adatom_A": "Ni 0.00 0.00 0.00; O -1.53 1.10 0.07; O 1.40 -1.10 -0.75; O 1.44 1.51 0.09; Zr -0.68 -1.95 -1.08; Zr -0.11 2.50 -0.83; Zr 2.55 0.66 -1.36; O 0.88 1.64 -2.42; O -2.63 -1.12 -1.74; Zr -3.12 0.91 -1.22; O -0.60 -1.94 -3.11; O 0.59 -3.55 -0.97; O -1.91 2.45 -2.10; O -1.94 -3.37 -0.30; Zr 2.51 -2.85 -1.34"}, "saddle of the hop in the easiest direction": {"energy_over_the_lowest_site_eV": 1.232, "nearest_neighbours_A": "1 O at 1.78, 1 Zr at 2.70", "height_over_the_clean_slab's_outermost_atom_A": 1.34, "most_displaced_atom_of_the_slab": "O, by 0.32 Å", "adatom's_Bader_charge_e": 0.1, "adatom's_Hirshfeld_moment_muB": 0.24, "highest_filled_and_lowest_empty_level_at_the_sampled_k_points_from_the_vacuum_eV": {"r²SCAN+rVV10": [-4.17, -2.89], "HSE06+D3(BJ)": [-4.41, -2.51]}, "adatom's_rough_share_of_the_motion_along_the_path": 0.94, "atoms_around_the_adatom_A": "Ni 0.00 0.00 0.00; O 0.20 -1.18 -1.32; Zr -1.50 -0.31 -2.23; O -0.22 1.31 -2.57; O -2.61 1.60 -1.79; Zr 1.20 -2.08 -2.83; Zr 1.76 1.88 -2.75; O -2.68 -2.23 -1.87; O 2.20 -0.13 -3.30; O -0.55 -1.24 -3.80; O 3.05 -2.14 -1.80"}, "saddle of the hop in another direction": {"energy_over_the_lowest_site_eV": 1.373, "nearest_neighbours_A": "1 O at 1.88, 1 Zr at 2.39", "height_over_the_clean_slab's_outermost_atom_A": 0.6, "most_displaced_atom_of_the_slab": "O, by 0.24 Å", "adatom's_Bader_charge_e": 0.18, "adatom's_Hirshfeld_moment_muB": 0.0, "highest_filled_and_lowest_empty_level_at_the_sampled_k_points_from_the_vacuum_eV": {"r²SCAN+rVV10": [-4.75, -3.13], "HSE06+D3(BJ)": [-5.02, -2.72]}, "adatom's_rough_share_of_the_motion_along_the_path": 0.6, "atoms_around_the_adatom_A": "Ni 0.00 0.00 0.00; O 0.47 1.61 -0.85; Zr 1.82 -0.37 -1.50; O 0.46 -2.21 -0.98; O -0.08 -0.24 -2.79; Zr -1.33 1.65 -2.04; Zr -1.34 -1.77 -1.99; O -2.57 0.01 -1.94; O -2.44 2.44 -0.60; O 2.99 1.36 -1.53; O 3.36 -1.23 -0.62; Zr 1.76 3.12 -1.73"}, "other site 1": {"energy_over_the_lowest_site_eV": 0.116, "nearest_neighbours_A": "1 O at 1.78, 1 O at 1.87, 1 Zr at 2.36, 1 O at 2.78, 1 Zr at 2.79", "height_over_the_clean_slab's_outermost_atom_A": 0.28, "most_displaced_atom_of_the_slab": "O, by 0.91 Å, with its neighbours 1 Ni at 1.78, 1 Zr at 2.07, 1 Zr at 2.24 Å", "adatom's_Bader_charge_e": 0.22, "adatom's_Hirshfeld_moment_muB": 0.0, "highest_filled_and_lowest_empty_level_at_the_sampled_k_points_from_the_vacuum_eV": {"r²SCAN+rVV10": [-4.48, -2.9]}, "atoms_around_the_adatom_A": "Ni 0.00 0.00 0.00; O -1.59 -0.77 -0.28; O 1.69 0.77 -0.27; Zr 0.26 1.94 -1.32; O 1.57 -1.73 -1.50; Zr -0.49 -2.37 -1.40; O 1.24 1.05 -2.84; O -1.64 1.63 -2.33; Zr 2.80 -0.06 -1.74; Zr -2.94 0.10 -1.59; O -2.48 -1.86 -2.29; O -0.95 3.67 -0.79; O 1.57 3.50 -1.01"}, "other site 2": {"energy_over_the_lowest_site_eV": 0.158, "nearest_neighbours_A": "1 O at 1.75, 1 O at 1.91, 1 Zr at 2.45, 1 Zr at 2.75", "height_over_the_clean_slab's_outermost_atom_A": 0.28, "most_displaced_atom_of_the_slab": "O, by 1.38 Å, with its neighbours 1 Ni at 1.75, 1 Zr at 1.93 Å", "adatom's_Bader_charge_e": 0.16, "adatom's_Hirshfeld_moment_muB": 0.0, "highest_filled_and_lowest_empty_level_at_the_sampled_k_points_from_the_vacuum_eV": {"r²SCAN+rVV10": [-4.89, -2.99]}, "atoms_around_the_adatom_A": "Ni 0.00 0.00 0.00; O -1.74 -0.11 0.12; O 1.76 0.65 -0.31; Zr 0.52 1.97 -1.35; Zr -0.07 -2.34 -1.44; O 1.93 -1.69 -1.58; Zr -2.70 0.25 -1.52; O -1.36 1.75 -2.35; O 1.55 1.15 -2.86; O -2.06 -1.71 -2.17; Zr 3.10 0.00 -1.75; O -0.64 3.73 -0.78; O 1.88 3.51 -1.04; O -1.31 -3.85 -0.72"}}, "in_the_other_searches": {"rev-vdW-DF2": {"lowest site": {"nearest_neighbours_A": "1 O at 1.90, 1 O at 1.95, 1 O at 2.11, 1 Zr at 2.35, 1 Zr at 2.63", "size_of_the_adatom's_moment_muB": 0.0}, "saddle of the easiest hop": {"nearest_neighbours_A": "1 O at 1.75, 1 Zr at 2.73", "size_of_the_adatom's_moment_muB": 0.0}}, "PBEsol": {"lowest site": {"nearest_neighbours_A": "1 O at 1.88, 1 O at 1.92, 1 O at 2.07, 1 Zr at 2.34, 1 Zr at 2.60", "size_of_the_adatom's_moment_muB": 0.0}, "saddle of the easiest hop": {"nearest_neighbours_A": "1 O at 1.78, 1 O at 2.51, 1 Zr at 2.51", "size_of_the_adatom's_moment_muB": 0.0}}}, "clean_surface": {"band_edges_on_a_Γ_centred_2x2_mesh_from_the_vacuum_eV": {"r²SCAN+rVV10": [-6.85, -2.73], "HSE06+D3(BJ)": [-7.54, -2.34]}, "the_same_at_the_k_points_of_the_adatom's_runs,_which_can_miss_the_edges": {"r²SCAN+rVV10": [-6.85, -2.73], "HSE06+D3(BJ)": [-7.54, -2.34]}}, "free_atom": {"moment_muB": {"r²SCAN+rVV10": 2.0, "rev-vdW-DF2": 2.0, "PBEsol": 2.0, "HSE06+D3(BJ)": 2.0}}, "notes_on_the_results": {"doubts": ["The separate search in rev-vdW-DF2 gave a lower barrier for hopping in any other direction. Its saddle isn't quite r²SCAN+rVV10's, so the difference may be a missed path's, and not the functional's.", "For the free atom, the program warned in rev-vdW-DF2 that it couldn't confirm the electronic state as the lowest."]}, "run_times": ["r²SCAN+rVV10 relaxation of a clean slab (108 atoms): 218 s on 16 vCPUs (AMD EPYC).", "search for sites and paths on the learned potential PET-OMat-S v1.0.0 (109 atoms): 1,614 s on 16 vCPUs (AMD EPYC).", "r²SCAN+rVV10 single points that steer the search in the DFT code, 37 runs (109 atoms): 291 to 2,598 s each on 16 vCPUs (AMD EPYC, AMD EPYC 9755, Intel Xeon, Intel Xeon 6975P-C).", "search for sites and paths on the learned potential PET-MAD-S v1.6.0, corrected to the DFT points so far, 20 runs (109 atoms): 3,483 to 11,289 s each on 16 vCPUs (AMD EPYC, Intel Xeon).", "r²SCAN+rVV10 points that settle a minimum, and its search for lower states, in the DFT code, 2 runs (109 atoms): 1,717 to 2,131 s each on 16 vCPUs (Intel Xeon).", "r²SCAN+rVV10 points that settle a saddle, and its search for lower states, in the DFT code, 9 runs (109 atoms): 1,078 to 2,969 s each on 16 vCPUs (AMD EPYC, Intel Xeon).", "r²SCAN+rVV10 single points that steer the search in the DFT code, 2 runs (109 atoms): 14 to 16 s each on one H100.", "r²SCAN+rVV10 points that settle a minimum, and its search for lower states, in the DFT code (109 atoms): 57 s on one H100.", "r²SCAN+rVV10 points that settle a saddle, and its search for lower states, in the DFT code, 2 runs (109 atoms): 65 to 67 s each on one H100.", "r²SCAN+rVV10 single point of a clean slab, with the search for lower states, in the DFT code (108 atoms): 150 s on 16 vCPUs (AMD EPYC).", "r²SCAN+rVV10 states of a free atom in the DFT code (1 atoms): 123 s on 8 vCPUs (AMD EPYC).", "r²SCAN+rVV10 single point of a clean slab, for its band edges, in the DFT code (108 atoms): 8 s on one H200.", "r²SCAN+rVV10 single points for the adatom's vibrations in the DFT code, 3 runs (109 atoms): 21 to 40 s each on one H100.", "rev-vdW-DF2 relaxation of a clean slab, 2 runs (108 atoms): 67 to 206 s each on 16 vCPUs (AMD EPYC).", "rev-vdW-DF2 single point of a clean slab, with the search for lower states, in the DFT code (108 atoms): 173 s on 16 vCPUs (AMD EPYC).", "rev-vdW-DF2 states of a free atom in the DFT code (1 atoms): 324 s on 8 vCPUs (AMD EPYC).", "rev-vdW-DF2 points that settle a minimum, and its search for lower states, in the DFT code, 4 runs (109 atoms): 32 to 56 s each on one H100.", "rev-vdW-DF2 points that settle a saddle, and its search for lower states, in the DFT code, 9 runs (109 atoms): 42 to 92 s each on one H100.", "rev-vdW-DF2 single points that steer the search in the DFT code, 26 runs (109 atoms): 15 to 46 s each on one H100.", "PBEsol relaxation of a clean slab, 2 runs (108 atoms): 64 to 181 s each on 16 vCPUs (AMD EPYC).", "PBEsol single point of a clean slab, with the search for lower states, in the DFT code (108 atoms): 227 s on 16 vCPUs (Intel Xeon).", "PBEsol states of a free atom in the DFT code (1 atoms): 27 s on 8 vCPUs (AMD EPYC).", "PBEsol points that settle a minimum, and its search for lower states, in the DFT code, 3 runs (109 atoms): 35 to 44 s each on one H100.", "PBEsol points that settle a saddle, and its search for lower states, in the DFT code, 12 runs (109 atoms): 45 to 92 s each on one H100.", "PBEsol single points that steer the search in the DFT code, 19 runs (109 atoms): 15 to 38 s each on one H100.", "HSE06+D3(BJ) single point of a clean slab, with the search for lower states, in the DFT code (108 atoms): 49 s on one H200.", "HSE06+D3(BJ) states of a free atom in the DFT code (1 atoms): 253 s on 8 vCPUs (AMD EPYC).", "HSE06+D3(BJ) single point of a clean slab, for its band edges, in the DFT code (108 atoms): 12 s on one H200.", "HSE06+D3(BJ) single points, with the search for lower states, in the DFT code (109 atoms): 243 s on one H100."]}